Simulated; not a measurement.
{"formula": "SbAsS3", "space_group": "Pnma", "property": "Seebeck coefficient against doping and temperature", "of": {"carriers": "electrons"}, "method": {"name": "Boltzmann equation at a constant relaxation time, on r²SCAN's bands with spin–orbit coupling and without rVV10", "program": "The DFT code and BoltzTraP2 26.3.1", "known_error": "In our only tests with gaps over 1 eV in r²SCAN, on three oxides and TiCoSb, whose gaps reach 2.2 eV, it fell short of all 14 measured coefficients, typically by a third. Our checks add no k-points between the lines that a note describes, so a value can occasionally be off by several times what they show, above all where many bands cross near an edge, as in a supercell."}, "notes": ["Each mass is that of one parabolic band with as many electrons and the same conductivity or Seebeck coefficient.", "The values without an axis are for grains of all orientations side by side.", "While one sign of carrier conducts, the coefficient depends on how the relaxation time changes with energy, and not on its length. The second set of values has scattering in proportion to the density of states, which in doped crystals missed measurements by more, nearly always falling short, and sometimes had the wrong sign.", "The highest power factor is sought among the dopings of 10¹⁷ to 10²¹ per cm³ that give the coefficient the carriers' own sign, and leave the Fermi level within 0.5 eV of the gap.", "Doping only moves the Fermi level in the static crystal's bands, which is crude at 10²¹ per cm³. Phonon drag and polarons are left out, and whether the crystal can be so doped or so heated isn't calculated.", "The remaining notes are on the crystal's structure and ground state.", "The gap in r²SCAN+rVV10 is typically 20 to 30% too narrow, by our tests."], "values": {"net_doping_per_cm3": [1e+18, 1e+19, 1e+20, 1e+21], "seebeck_coefficient_microvolt_per_K": {"300 K": [-486, -302, -155, -56], "600 K": [-628, -432, -246, -101], "900 K": [-695, -498, -304, -132]}, "seebeck_coefficient_with_scattering_by_density_of_states_microvolt_per_K": {"300 K": [-358, -172, -65, -8], "600 K": [-500, -305, -138, -31], "900 K": [-583, -386, -200, -58]}, "seebeck_coefficient_by_axis_microvolt_per_K": {"a": {"300 K": [-465, -283, -145, -85], "600 K": [-638, -442, -264, -136], "900 K": [-723, -526, -334, -163]}, "b": {"300 K": [-510, -324, -165, -48], "600 K": [-635, -438, -248, -90], "900 K": [-691, -494, -298, -121]}, "c": {"300 K": [-426, -238, -100, -78], "600 K": [-579, -384, -214, -126], "900 K": [-681, -485, -299, -156]}}, "conductivity_over_relaxation_time_1e18_per_ohm_m_s": {"300 K": [0.058, 0.57, 5.3, 40], "600 K": [0.049, 0.48, 4.7, 37], "900 K": [0.041, 0.41, 3.9, 32]}, "conductivity_over_relaxation_time_by_axis_1e18_per_ohm_m_s": {"a": {"300 K": [0.025, 0.24, 2.0, 17], "600 K": [0.02, 0.2, 1.9, 18], "900 K": [0.018, 0.18, 1.8, 17]}, "b": {"300 K": [0.11, 1.1, 12, 92], "600 K": [0.11, 1.1, 11, 82], "900 K": [0.09, 0.9, 8.8, 70]}, "c": {"300 K": [0.036, 0.33, 2.0, 10], "600 K": [0.019, 0.18, 1.5, 10], "900 K": [0.013, 0.13, 1.2, 10]}}, "undoped_seebeck_coefficient_microvolt_per_K": {"900 K": -440}, "undoped_seebeck_coefficient_with_scattering_by_density_of_states_microvolt_per_K": {"900 K": -700}, "undoped_seebeck_coefficient_by_axis_microvolt_per_K": {"a": {"900 K": -138}, "b": {"900 K": -619}, "c": {"900 K": null}}, "undoped_conductivity_over_relaxation_time_1e18_per_ohm_m_s": {"900 K": 0.0014}, "undoped_conductivity_over_relaxation_time_by_axis_1e18_per_ohm_m_s": {"a": {"900 K": 0.00079}, "b": {"900 K": 0.0028}, "c": {"900 K": 0.00063}}, "undoped_carriers_of_each_sign_per_cm3": {"900 K": 2.5e+16}, "fermi_level_above_the_conduction_band_bottom_eV": {"300 K": [-0.06, 0.0, 0.08, 0.25], "600 K": [-0.22, -0.09, 0.04, 0.23], "900 K": [-0.4, -0.22, -0.04, 0.19]}, "conductivity_mass_in_electron_masses": {"300 K": [0.49, 0.5, 0.53, 0.71], "600 K": [0.58, 0.58, 0.6, 0.77], "900 K": [0.69, 0.7, 0.71, 0.87]}, "seebeck_mass_in_electron_masses": {"300 K": [0.95, 1.0, 1.4, 1.9], "600 K": [1.4, 1.4, 1.5, 1.8], "900 K": [1.6, 1.6, 1.6, 1.7]}, "highest_power_factor_over_relaxation_time_1e10_W_per_m_K2_s": {"300 K": 13, "600 K": 39, "900 K": 59}, "doping_at_that_power_factor_per_cm3": {"300 K": 2e+20, "600 K": 6e+20, "900 K": 7e+20}, "seebeck_coefficient_at_that_power_factor_microvolt_per_K": {"300 K": -119, "600 K": -131, "900 K": -161}, "gap_of_these_bands_eV": 1.48}, "structure": {"cell": {"a": 11.289, "b": 3.71, "c": 11.301}, "sites": [["Sb", "4c", 0.175, 0.25, 0.025], ["As", "4c", 0.0451, 0.25, 0.6256], ["S", "4c", 0.1185, 0.25, 0.4399], ["S", "4c", 0.3207, 0.25, 0.196], ["S", "4c", 0.4353, 0.25, 0.6268]], "relaxed_in": "r²SCAN+rVV10", "starting_structure": "a calculated one from the Alexandria database"}, "ground_state": {"method": "r²SCAN+rVV10", "program": "dft", "energy_above_hull_meV_per_atom": 36, "magnetic_order": "none"}, "notes_on_the_results": {"notes": ["The bands have a gap of 1.48 eV, against a gap of 1.52 eV without spin–orbit coupling.", "Within 0.3 eV of their bottom, the conduction bands have minima at Γ (one valley), at a point near k = (0, 0.29, 0.5) (2 valleys, 0.14 eV higher), at the zone-boundary point k = (0, 0, 0.5) (one valley, 0.28 eV higher) and at a point near k = (0, 0.29, 0.5) (2 valleys, 0.28 eV higher). Here k is in the reciprocal axes of the conventional cell. Valleys with a barrier of under 15 meV between them count as one. Where two bands cross, the interpolation can make the crossing look like a valley.", "The sums count the calculated bands' states within 1.2 eV of the band edges, with BoltzTraP2's limit on the Fermi function's argument (fd._FD_XMAX) set to 60. For the second set, our script finds the mean squared velocity at each energy in bins of 0.005 meV, on up to eight randomly shifted k-meshes.", "BoltzTraP2 interpolated the bands from 358 k-points that symmetry leaves distinct, and misses further points near the edges by about 1 meV. The crystal's lattice planes lie up to 11.3 Å apart, so each k-point near a band edge was put on a line of 12 across the zone, at right angles to those planes. As a check, the sums were repeated with lines of half as many, and with a Fourier series that is smoother from one line to the next, each time with other random shifts. That changes the given tables of Seebeck coefficients and conductivities by 2% or less, with a coefficient's size taken as at least 86 μV/K and at most 500. Any that it changes by over 5%, or doesn't give, is null, as is an axis's coefficient wherever its conductivity is. So is any mass or power factor that rests on one, or itself changes by over 10%, or whose best doping isn't settled.", "The undoped values hang on the gap, and the coefficient above all on the assumption that electrons and holes have the same relaxation time. At 900 K they hold only for a perfect crystal, since a real one's defects can outnumber so few carriers. At 300 and 600 K so few carriers cross the gap that they aren't given."]}, "run_times": {"this_property": ["r²SCAN single point, 2 runs (20 atoms): 13 s (24 k-points) and 22 s (90 k-points) on 4 vCPUs (AMD EPYC).", "r²SCAN single point with band energies, 2 runs (20 atoms, 24 k-points): 7 s (bands at 20 k-points) and 13 s (bands at 59 k-points) on 16 vCPUs (AMD EPYC).", "r²SCAN single point with band energies (20 atoms, 24 k-points, bands at 10 k-points): 14 s on 4 vCPUs (AMD EPYC).", "r²SCAN+SOC single point with band energies, 3 runs (20 atoms, 24 k-points): from 25 s (bands at 24 k-points) to 64 s (bands at 108 k-points) on 16 vCPUs, summing to 2.5 min.", "r²SCAN+SOC single point with band energies (20 atoms, 24 k-points, bands at 159 k-points): 3.9 min on 16 vCPUs (Intel Xeon).", "BoltzTraP2, band interpolation and Boltzmann transport, 3 runs (20 atoms, 20 bands): from 13 s (269 irreducible k-points) to 18 s (358 irreducible k-points) on 4 vCPUs (AMD EPYC), summing to 48 s.", "BoltzTraP2, band interpolation and search for valleys (20 atoms, 20 bands, 205 irreducible k-points): 2 s on 4 vCPUs (AMD EPYC).", "Together these used 1.9 vCPU-hours."]}}